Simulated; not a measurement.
{"formula": "Zr3RuIr2", "space_group": "Cmmm", "property": "relaxed structure and formation energy", "method": {"name": "r²SCAN", "program": "dft", "known_error": "On alloys and other crystals with few anions or none in our tests, it missed measured formation enthalpies by 0.05 eV per atom and volumes by 1.5% on average. Its competing phases and elements may have used any of our builds. Put on one zero, their energies agreed within 0.13 meV per atom in nine of ten, but about one magnetic run in fifty ended in another state."}, "notes": ["A learned potential took the relaxation's first steps, and DFT finished it. No distortion of lower symmetry was looked for, except any that an order of spins or orbitals brings, so the crystal may be unstable against one.", "The values with spin–orbit coupling rest on a further run, with no atom moved. All the others leave it out.", "The hull is built from a list of measured and predicted phases of these elements, in the same method. Most of those were relaxed by a learned potential and then loosely by DFT, which in a few left the potential's cell as it was.", "In our tests the cohesive energies of 22 transition metals missed by 0.4 eV per atom on average, and a compound carries its elements' errors in proportion.", "The states at the Fermi level are averaged over about 0.1 eV.", "A label such as Zr1 counts that element's sites, in the structure's order.", "The formation energy is relative to ω-Zr (lower in r²SCAN than its usual form), hcp Ru and fcc Ir.", "Our list of phases has no other structure of this formula, so none was compared."], "structure": {"cell": {"a": 4.492, "b": 13.476, "c": 3.491}, "sites": [["Zr", "2a", 0, 0, 0], ["Zr", "4i", 0, 0.3342, 0], ["Ru", "2c", 0.5, 0, 0.5], ["Ir", "4j", 0, 0.167, 0.5]], "relaxed_in": "r²SCAN", "before_relaxation": {"source": "a calculated one from the Alexandria database", "space_group": "Cmmm", "cell": {"a": 4.659, "b": 14.02, "c": 3.298}, "sites": [["Zr", "2a", 0, 0, 0], ["Zr", "4i", 0, 0.3332, 0], ["Ru", "2c", 0.5, 0, 0.5], ["Ir", "4j", 0, 0.1633, 0.5]]}}, "values": {"formation_energy_eV_per_atom": -0.807, "energy_above_hull_meV_per_atom": 81, "cohesive_energy_eV_per_atom": 7.08, "band_gap_eV": 0.0, "states_at_fermi_level_per_eV_per_atom": 0.67, "unenhanced_sommerfeld_coefficient_mJ_per_K2_per_mol_of_atoms": 1.59, "density_g_per_cm3": 11.93, "volume_Å3_per_atom": 17.61, "magnetic_order": "none", "formation_energy_with_spin_orbit_eV_per_atom": -0.801, "band_gap_with_spin_orbit_eV": 0.0, "states_at_fermi_level_with_spin_orbit_per_eV_per_atom": 0.67, "dimensions_of_bonding": 3, "is_polar": false, "nearest_neighbours_Å": {"Zr–Ir": 2.84, "Zr–Ru": 2.84}, "neighbours": {"Zr1": "4 Ru at 2.84 Å, 4 Ir at 2.85 Å and 6 Zr (4 at 3.17 and 2 at 3.49 Å)", "Zr2": "2 Ru at 2.84 Å, 6 Ir (4 at 2.84 and 2 at 2.85 Å) and 6 Zr (2 at 3.17, 2 at 3.19 and 2 at 3.49 Å)", "Ru": "8 Zr at 2.84 Å and 4 Ir at 3.18 Å", "Ir": "8 Zr (4 at 2.84 and 4 at 2.85 Å), 2 Ir at 3.17 Å and 2 Ru at 3.18 Å"}, "shortest_distances_of_other_pairs_Å": {"Ru–Ru": 3.49}, "lowest_mixture_of_other_formulas": [{"formula": "ZrIr", "space_group": "Cmcm", "share_of_atoms": 0.667, "formation_energy_eV_per_atom": -0.972, "structure_is_from": "the Materials Project"}, {"formula": "ZrRu", "space_group": "Pm-3m", "share_of_atoms": 0.333, "formation_energy_eV_per_atom": -0.72, "structure_is_from": "the Materials Project"}], "energy_above_that_mixture_meV_per_atom": 81}, "notes_on_the_results": {"notes": ["No lower state came from starting with parallel or opposed spins."]}, "run_times": {"relaxation_and_ground_state": ["The learned potential PET-MAD, first guess at the structure, which DFT may not use (6 atoms): 12 s on 4 vCPUs (AMD EPYC).", "r²SCAN single point, 16 runs: from 13 s (6 atoms, 288 k-points, light settings) to 1.9 min (12 atoms, 144 k-points, spin-polarised, light settings) on 4 vCPUs (Intel Xeon), summing to 9.5 min.", "r²SCAN single point, 2 runs (12 atoms, 144 k-points, spin-polarised, light settings): 8 to 17 s each on 16 vCPUs (AMD EPYC).", "r²SCAN relaxation (6 atoms, 336 k-points, 6 steps): 30 s on 4 vCPUs (Intel Xeon).", "r²SCAN relaxation (6 atoms, 864 k-points, 5 steps): 8 s on 16 vCPUs (AMD EPYC).", "r²SCAN single point with band energies (6 atoms, 384 k-points, bands at 318 k-points): 5 s on 16 vCPUs (AMD EPYC).", "r²SCAN single point with density of states (6 atoms, 243 k-points, 1,944-point k-mesh for the density of states): 16 s on 4 vCPUs (Intel Xeon).", "r²SCAN+SOC single point with density of states (6 atoms, 243 k-points, 1,944-point k-mesh for the density of states): 20 s on 16 vCPUs (Intel Xeon).", "Together these used 57 vCPU-minutes."]}}